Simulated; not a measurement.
{"formula": "La5P4F", "space_group": "I4", "property": "electric field gradients and quadrupole couplings", "method": {"name": "r²SCAN+rVV10", "program": "dft", "known_error": "In our tests on 74 crystals, 83 quadrupole couplings of various elements lay typically 10% from the measured ones, and within 25% four times in five, though small ones can be far off."}, "notes": ["The gradients are for atoms at rest. Vzz is the tensor's principal value of largest size. A coupling is the size of eQVzz/h, for the isotope's tabulated quadrupole moment Q (Stone, IAEA, INDC(NDS)-0833, 2021). A site's number counts its element's sites in the structure's order."], "caution": "Some of these results are doubtful; see the notes after them.", "values": {"sites": {"La1": {"Vzz_1e21_V_per_m2": 24.1, "asymmetry": 0.0, "Vzz_axis": "along c (towards a neighbouring F)", "isotope": "139La", "quadrupole_coupling_size_MHz": 120, "highest_NQR_line_MHz": 25.8}, "La2": {"Vzz_1e21_V_per_m2": 16.0, "asymmetry": 0.03, "Vzz_axis": "at right angles to c (along its bonds to F and P)", "isotope": "139La", "quadrupole_coupling_size_MHz": 79.9, "highest_NQR_line_MHz": 17.1}, "P": {"Vzz_1e21_V_per_m2": -0.72, "asymmetry": 0.84}, "F": {"Vzz_1e21_V_per_m2": 0.2, "asymmetry": 0.0}}}, "structure": {"cell": {"a": 9.366, "c": 5.973}, "sites": [["La", "2a", 0, 0, 0], ["La", "8c", 0.1018, 0.3033, 0.4643], ["P", "8c", 0.0978, 0.2974, 0.965], ["F", "2a", 0, 0, 0.4175]], "relaxed_in": "r²SCAN+rVV10", "starting_structure": "a calculated one from the Alexandria database"}, "ground_state": {"method": "r²SCAN+rVV10", "program": "dft", "energy_above_hull_meV_per_atom": 24, "magnetic_order": "none"}, "notes_on_the_results": {"notes": ["At P and F, a coarser mesh of k-points may change the gradient by up to a quarter, or by 0.04 × 10²¹ V/m² where it is small.", "Where the asymmetry is near 1, Vzz's sign and axis say little."]}, "run_times": {"this_property": ["r²SCAN+rVV10 single point with electric field gradients, 2 runs (10 atoms): 22 s (768 k-points) and 40 s (2,048 k-points) on 16 vCPUs (AMD EPYC)."]}}